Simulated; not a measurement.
{"material": "amorphous Si₀.₇Ti₀.₃O₂ on SiGe₃", "family": "amorphous insulators on silicon, germanium and other cubic channels", "design": {"channel": "SiGe3", "host": "Si", "guest": "Ti", "share": 0.3, "nitrogen": 0}, "what": "one periodic stack of amorphous Si₀.₇Ti₀.₃O₂ and SiGe₃(001), with two interfaces", "formula": "Ti13Ge64O104Si55", "method": "A stack is periodic, with two abrupt interfaces on SiGe₃(001), and has no native oxide, interlayer, hydrogen or fixed charge. The insulator has just enough extra anions to take the electrons of the faces' cut bonds. The channel is an unstrained, ordered cell of eight atoms, and not a random alloy. The insulator was melted and quenched between the faces by the learned potential PET-MAD, with every mass set to 25 u, under restraints that keep the channel whole, its back bonds free of anions, the anions apart and the film unpolarised. Then r²SCAN relaxed it for up to about eight steps at one k-point, with the channel's inner planes held, and lined up the two sides by the potentials at their atoms. The insulator's edges are medians over 6 cells of the glass alone, which PET-MAD quenched and r²SCAN relaxed. They are from PBE0 with 1/ε∞ of exact exchange, in one snapshot of PET-MAD's zero-point and 300 K vibrations. The channel's edges are HSE06's at r²SCAN's lattice, with the valence edge raised as spin–orbit coupling raises r²SCAN's. The code is our DFT code, but for the channel's lattice and spin–orbit shift and the glass's ε∞, which are VASP's.", "check_against_measurements": {"summary": "This method failed its check, against internal photoemission from one group on 12 channels and photoemission from seven groups on silicon. Between channels, a change in the insulator's conduction edge over the channel's valence edge was 0.68 eV off (root mean square), where 0.5 was allowed and predicting no change gives 0.70. A change of insulator was 0.69 eV off for electrons, against 0.64, and 0.87 for holes, against 0.92. Without silica, both were about twice as far off as predicting no change. Against internal photoemission, the conduction edges of insulators other than silica lay 0.5 eV too low on silicon, on average, and 0.5 eV too high on germanium. Barriers for holes were 0.7 eV too high on average, and Al₂O₃'s and HfO₂'s on silicon 0.9 to 2.3 eV too high. Nine of the alloy channels weren't compared, SiGe among them. The channel's gap, which the barrier for electrons subtracts, is unchecked, as are the density, the permittivity and the bonds.", "properties": {}}, "caveats": ["The potential feels no long-range field, and it sets where the ions near the interface end up, and so the interface's dipole. Melting eight pairs again in r²SCAN moved their mean barriers by up to 0.7 eV, and the standard errors leave that out.", "A stack has a gap if r²SCAN gives it over 0.3 eV at its one k-point. The others are averaged in, and the mean is unsound if they are the majority.", "By our own rule, a cell is partly crystallised if its cations' strongest Bragg peak is over half a perfect crystal's. Glassy ones have 0.15 to 0.4 of it, and some lie between.", "The hybrid's gaps of these glasses can miss those of real films by about 2 eV either way. Silica's is 9.9 eV against a measured 8.9 (Afanas'ev and Stesmans, 2000)."], "this_stack": {"electron_barrier_ev": 1.919, "hole_barrier_ev": 4.476, "r2scan_gap_at_one_k_point_ev": 1.099}, "mean_of_all_stacks": {"electron_barrier_ev": 1.945, "hole_barrier_ev": 4.45, "percent_with_a_gap": 100.0}, "partly_crystallised": false, "strongest_bragg_peak_of_the_cations": 0.206, "mean_atom_of_the_channel_faces": {"bonds_to_insulator_anions": 2.062, "bonds_to_insulator_cations": 0.0, "bonds_along_the_face": 0.0, "share_with_under_four_bonds": 0.0}, "largest_force_left_ev_angstrom": 0.033, "quench_ps": 13.8, "structure_from_learned_potential": {"lattice_angstrom": [[11.229, 0.0, 0.0], [0.0, 11.229, 0.0], [0.0, 0.0, 32.683]], "sites_fractional": [["Ge", 0.0064, 0.9553, 0.4327], ["Ge", 0.294, 0.2966, 0.4331], ["Ge", 0.0275, 0.521, 0.4305], ["Ge", 0.2333, 0.7316, 0.4239], ["Ge", 0.5416, 0.0198, 0.4288], ["Ge", 0.7384, 0.2381, 0.4265], ["Ge", 0.5114, 0.4874, 0.418], ["Ge", 0.6735, 0.7114, 0.4336], ["Ge", 0.3752, 0.1248, 0.3917], ["Ge", 0.3797, 0.6242, 0.3832], ["Ge", 0.8868, 0.1116, 0.3921], ["Ge", 0.8618, 0.6249, 0.3929], ["Si", 0.1399, 0.3834, 0.388], ["Si", 0.1251, 0.8659, 0.3808], ["Si", 0.6325, 0.3626, 0.3783], ["Si", 0.639, 0.8752, 0.3843], ["Si", 0.2509, 0.0001, 0.3455], ["Si", 0.2519, 0.5012, 0.3426], ["Si", 0.7582, 0.0022, 0.3445], ["Si", 0.7549, 0.4992, 0.344], ["Ge", 0.007, 0.2509, 0.348], ["Ge", 0.9907, 0.7419, 0.3442], ["Ge", 0.4953, 0.2422, 0.3427], ["Ge", 0.5037, 0.7578, 0.343], ["Ge", 0.1264, 0.1236, 0.3006], ["Ge", 0.3736, 0.3764, 0.3006], ["Ge", 0.1264, 0.6236, 0.3006], ["Ge", 0.3736, 0.8764, 0.3006], ["Ge", 0.6264, 0.1236, 0.3006], ["Ge", 0.8736, 0.3764, 0.3006], ["Ge", 0.6264, 0.6236, 0.3006], ["Ge", 0.8736, 0.8764, 0.3006], ["Ge", 0.0014, 0.9986, 0.2567], ["Ge", 0.2486, 0.2514, 0.2567], ["Ge", 0.0014, 0.4986, 0.2567], ["Ge", 0.2486, 0.7514, 0.2567], ["Ge", 0.5014, 0.9986, 0.2567], ["Ge", 0.7486, 0.2514, 0.2567], ["Ge", 0.5014, 0.4986, 0.2567], ["Ge", 0.7486, 0.7514, 0.2567], ["Ge", 0.3736, 0.1236, 0.2138], ["Ge", 0.3736, 0.6236, 0.2138], ["Ge", 0.8736, 0.1236, 0.2138], ["Ge", 0.8736, 0.6236, 0.2138], ["Si", 0.1264, 0.3764, 0.2138], ["Si", 0.1264, 0.8764, 0.2138], ["Si", 0.6264, 0.3764, 0.2138], ["Si", 0.6264, 0.8764, 0.2138], ["Si", 0.2486, 0.9986, 0.1718], ["Si", 0.2486, 0.4986, 0.1718], ["Si", 0.7486, 0.9986, 0.1718], ["Si", 0.7486, 0.4986, 0.1718], ["Ge", 0.0014, 0.2514, 0.1718], ["Ge", 0.0014, 0.7514, 0.1718], ["Ge", 0.5014, 0.2514, 0.1718], ["Ge", 0.5014, 0.7514, 0.1718], ["Ge", 0.1264, 0.1236, 0.1288], ["Ge", 0.3736, 0.3764, 0.1288], ["Ge", 0.1264, 0.6236, 0.1288], ["Ge", 0.3736, 0.8764, 0.1288], ["Ge", 0.6264, 0.1236, 0.1288], ["Ge", 0.8736, 0.3764, 0.1288], ["Ge", 0.6264, 0.6236, 0.1288], ["Ge", 0.8736, 0.8764, 0.1288], ["Ge", 0.9947, 0.0005, 0.086], ["Ge", 0.2555, 0.2479, 0.0842], ["Ge", 0.9997, 0.4981, 0.0857], ["Ge", 0.2514, 0.754, 0.0849], ["Ge", 0.4974, 0.9996, 0.0835], ["Ge", 0.7493, 0.2555, 0.0838], ["Ge", 0.5016, 0.5001, 0.0841], ["Ge", 0.75, 0.754, 0.0849], ["Ge", 0.3652, 0.1139, 0.0369], ["Ge", 0.3766, 0.6273, 0.0417], ["Ge", 0.8677, 0.1195, 0.0413], ["Ge", 0.8678, 0.6192, 0.0434], ["Si", 0.1393, 0.3862, 0.0454], ["Si", 0.1241, 0.8825, 0.0455], ["Si", 0.6365, 0.391, 0.0404], ["Si", 0.6319, 0.8837, 0.0422], ["Si", 0.195, 0.0222, 0.9971], ["Si", 0.2384, 0.5231, 0.9999], ["Si", 0.7227, 0.0229, 0.9965], ["Si", 0.7267, 0.5426, 0.9939], ["Ge", 0.0172, 0.2465, 0.0106], ["Ge", 0.0249, 0.7253, 0.0088], ["Ge", 0.5245, 0.2379, 0.0062], ["Ge", 0.5168, 0.7467, 0.0018], ["O", 0.0657, 0.7796, 0.7962], ["O", 0.5911, 0.6617, 0.6417], ["O", 0.7738, 0.7464, 0.6766], ["O", 0.4436, 0.8243, 0.9615], ["O", 0.2451, 0.2618, 0.4827], ["O", 0.4324, 0.596, 0.7389], ["O", 0.2767, 0.5973, 0.8761], ["O", 0.302, 0.4709, 0.959], ["O", 0.036, 0.0487, 0.7251], ["O", 0.8032, 0.274, 0.6034], ["O", 0.9523, 0.3257, 0.9694], ["Si", 0.2124, 0.454, 0.6575], ["Ti", 0.5804, 0.1048, 0.5193], ["O", 0.0993, 0.5107, 0.6825], ["O", 0.8823, 0.1759, 0.6738], ["Ti", 0.2733, 0.2705, 0.6196], ["O", 0.8846, 0.9518, 0.6727], ["Si", 0.7481, 0.3798, 0.8009], ["O", 0.9509, 0.9822, 0.8201], ["O", 0.8147, 0.4712, 0.5304], ["O", 0.0738, 0.3647, 0.9007], ["O", 0.6332, 0.4474, 0.819], ["O", 0.295, 0.8213, 0.4652], ["Ti", 0.1669, 0.2454, 0.88], ["O", 0.0038, 0.7541, 0.6882], ["Si", 0.8157, 0.2076, 0.8658], ["O", 0.055, 0.3646, 0.7757], ["Si", 0.7662, 0.2077, 0.6463], ["Ti", 0.4573, 0.8093, 0.4875], ["O", 0.7077, 0.864, 0.8794], ["O", 0.559, 0.0297, 0.5675], ["O", 0.0398, 0.5257, 0.5638], ["Si", 0.3705, 0.6866, 0.8526], ["Si", 0.8826, 0.3791, 0.4995], ["O", 0.4505, 0.7632, 0.8847], ["O", 0.7123, 0.7754, 0.4817], ["O", 0.2385, 0.4986, 0.6103], ["O", 0.1106, 0.8039, 0.9032], ["O", 0.306, 0.2617, 0.9066], ["O", 0.2996, 0.1144, 0.6282], ["Ti", 0.3961, 0.443, 0.7191], ["Si", 0.6266, 0.9856, 0.6094], ["O", 0.7508, 0.372, 0.7513], ["O", 0.8055, 0.5986, 0.6124], ["O", 0.9785, 0.5797, 0.754], ["O", 0.0697, 0.5496, 0.8268], ["O", 0.2136, 0.9424, 0.7703], ["O", 0.5098, 0.7568, 0.4398], ["O", 0.5426, 0.9801, 0.912], ["O", 0.9219, 0.8374, 0.4559], ["O", 0.1172, 0.86, 0.5438], ["Si", 0.6823, 0.3988, 0.7085], ["O", 0.3301, 0.3572, 0.6684], ["O", 0.4698, 0.6069, 0.8299], ["O", 0.1364, 0.6216, 0.9904], ["Si", 0.1794, 0.0381, 0.7355], ["Si", 0.8364, 0.2046, 0.5613], ["O", 0.3513, 0.8514, 0.537], ["O", 0.5198, 0.9699, 0.4822], ["Ti", 0.8857, 0.5786, 0.563], ["Si", 0.3744, 0.7161, 0.5549], ["O", 0.6947, 0.298, 0.6743], ["O", 0.201, 0.9038, 0.6187], ["Si", 0.2084, 0.0196, 0.6474], ["O", 0.926, 0.2724, 0.5302], ["Si", 0.8462, 0.8083, 0.4974], ["Ti", 0.1451, 0.5045, 0.8712], ["O", 0.8627, 0.8514, 0.7431], ["O", 0.9522, 0.1681, 0.8599], ["O", 0.7893, 0.3298, 0.4659], ["Si", 0.9898, 0.4863, 0.791], ["Si", 0.7273, 0.6282, 0.6535], ["O", 0.539, 0.8987, 0.6343], ["O", 0.8924, 0.7033, 0.5275], ["O", 0.3217, 0.9414, 0.8991], ["O", 0.896, 0.0828, 0.5783], ["O", 0.1546, 0.9394, 0.8464], ["Si", 0.5748, 0.5337, 0.8531], ["Si", 0.0014, 0.7181, 0.9169], ["Ti", 0.2162, 0.932, 0.5089], ["Si", 0.3465, 0.6713, 0.7091], ["O", 0.4116, 0.7706, 0.6818], ["O", 0.5097, 0.4582, 0.8897], ["Si", 0.0502, 0.0601, 0.8465], ["O", 0.7568, 0.2503, 0.8228], ["O", 0.7519, 0.9685, 0.9515], ["Ti", 0.916, 0.8424, 0.7943], ["Si", 0.7629, 0.7389, 0.8643], ["O", 0.7259, 0.5218, 0.6873], ["Si", 0.1638, 0.5826, 0.58], ["O", 0.2892, 0.284, 0.5636], ["O", 0.2972, 0.7696, 0.8207], ["O", 0.3129, 0.5567, 0.6797], ["O", 0.6316, 0.1318, 0.9887], ["Si", 0.3128, 0.2089, 0.5227], ["O", 0.2208, 0.7087, 0.7295], ["Si", 0.97, 0.0652, 0.6807], ["O", 0.1117, 0.9922, 0.4702], ["Ti", 0.918, 0.4164, 0.9273], ["O", 0.9626, 0.867, 0.5986], ["Ti", 0.1953, 0.292, 0.7855], ["O", 0.1065, 0.0671, 0.8969], ["O", 0.2682, 0.0722, 0.5278], ["O", 0.7159, 0.1786, 0.5348], ["O", 0.7342, 0.1012, 0.8849], ["Si", 0.4902, 0.7641, 0.6401], ["O", 0.4133, 0.3945, 0.4471], ["O", 0.1186, 0.6982, 0.6054], ["O", 0.7983, 0.7534, 0.8167], ["O", 0.0748, 0.074, 0.6472], ["O", 0.2146, 0.3659, 0.8422], ["O", 0.2611, 0.629, 0.5468], ["O", 0.4578, 0.2039, 0.5146], ["O", 0.6373, 0.1344, 0.4524], ["O", 0.8021, 0.5075, 0.9536], ["Ti", 0.4028, 0.3845, 0.9244], ["Si", 0.1865, 0.8522, 0.8074], ["Ti", 0.0786, 0.6381, 0.7152], ["O", 0.1481, 0.1598, 0.8275], ["O", 0.5434, 0.3892, 0.7202], ["O", 0.677, 0.0972, 0.6355], ["O", 0.2197, 0.1692, 0.7497], ["O", 0.1873, 0.9437, 0.9568], ["O", 0.6765, 0.625, 0.8708], ["O", 0.2459, 0.9926, 0.6943], ["O", 0.8655, 0.4566, 0.8132], ["O", 0.9929, 0.4419, 0.4761], ["Si", 0.6862, 0.9812, 0.9065], ["O", 0.1322, 0.6308, 0.4481], ["Si", 0.8637, 0.9434, 0.5747], ["O", 0.6295, 0.5612, 0.4447], ["O", 0.7394, 0.9057, 0.5955], ["Si", 0.8793, 0.8246, 0.6949], ["O", 0.8228, 0.3246, 0.896], ["O", 0.4818, 0.6838, 0.5229], ["Si", 0.4411, 0.8769, 0.9151], ["O", 0.9583, 0.761, 0.9617], ["O", 0.6234, 0.6385, 0.982], ["O", 0.8458, 0.9264, 0.5256], ["O", 0.3041, 0.3863, 0.7603], ["Si", 0.1013, 0.8346, 0.5924], ["O", 0.4066, 0.7231, 0.6024], ["O", 0.0323, 0.5742, 0.9123], ["O", 0.1385, 0.3255, 0.6389], ["O", 0.4937, 0.307, 0.9586], ["O", 0.888, 0.7299, 0.8876], ["Si", 0.1783, 0.9355, 0.9052], ["O", 0.1211, 0.1437, 0.9886]]}, "structure_after_r2scan": {"lattice_angstrom": [[11.229, 0.0, 0.0], [0.0, 11.229, 0.0], [0.0, 0.0, 32.683]], "sites_fractional": [["Ge", 0.0054, 0.9619, 0.43], ["Ge", 0.2896, 0.3019, 0.4322], ["Ge", 0.0246, 0.5232, 0.4287], ["Ge", 0.2265, 0.7343, 0.4223], ["Ge", 0.536, 0.0237, 0.4269], ["Ge", 0.7332, 0.2412, 0.4255], ["Ge", 0.5085, 0.4899, 0.4177], ["Ge", 0.6771, 0.7136, 0.4316], ["Ge", 0.37, 0.1276, 0.3921], ["Ge", 0.3774, 0.6274, 0.3838], ["Ge", 0.8827, 0.1155, 0.3921], ["Ge", 0.8587, 0.6239, 0.3927], ["Si", 0.1376, 0.3863, 0.3871], ["Si", 0.1215, 0.8681, 0.3793], ["Si", 0.6284, 0.365, 0.3778], ["Si", 0.634, 0.8772, 0.3844], ["Si", 0.2504, 0.0008, 0.3446], ["Si", 0.2524, 0.5027, 0.3421], ["Si", 0.7568, 0.0017, 0.3442], ["Si", 0.7539, 0.4988, 0.3433], ["Ge", 0.0063, 0.2515, 0.3473], ["Ge", 0.988, 0.7405, 0.3436], ["Ge", 0.4937, 0.2416, 0.3423], ["Ge", 0.5025, 0.7575, 0.3426], ["Ge", 0.1264, 0.1236, 0.3006], ["Ge", 0.3736, 0.3764, 0.3006], ["Ge", 0.1264, 0.6236, 0.3006], ["Ge", 0.3736, 0.8764, 0.3006], ["Ge", 0.6264, 0.1236, 0.3006], ["Ge", 0.8736, 0.3764, 0.3006], ["Ge", 0.6264, 0.6236, 0.3006], ["Ge", 0.8736, 0.8764, 0.3006], ["Ge", 0.0014, 0.9986, 0.2567], ["Ge", 0.2486, 0.2514, 0.2567], ["Ge", 0.0014, 0.4986, 0.2567], ["Ge", 0.2486, 0.7514, 0.2567], ["Ge", 0.5014, 0.9986, 0.2567], ["Ge", 0.7486, 0.2514, 0.2567], ["Ge", 0.5014, 0.4986, 0.2567], ["Ge", 0.7486, 0.7514, 0.2567], ["Ge", 0.3736, 0.1236, 0.2138], ["Ge", 0.3736, 0.6236, 0.2138], ["Ge", 0.8736, 0.1236, 0.2138], ["Ge", 0.8736, 0.6236, 0.2138], ["Si", 0.1264, 0.3764, 0.2138], ["Si", 0.1264, 0.8764, 0.2138], ["Si", 0.6264, 0.3764, 0.2138], ["Si", 0.6264, 0.8764, 0.2138], ["Si", 0.2486, 0.9986, 0.1718], ["Si", 0.2486, 0.4986, 0.1718], ["Si", 0.7486, 0.9986, 0.1718], ["Si", 0.7486, 0.4986, 0.1718], ["Ge", 0.0014, 0.2514, 0.1718], ["Ge", 0.0014, 0.7514, 0.1718], ["Ge", 0.5014, 0.2514, 0.1718], ["Ge", 0.5014, 0.7514, 0.1718], ["Ge", 0.1264, 0.1236, 0.1288], ["Ge", 0.3736, 0.3764, 0.1288], ["Ge", 0.1264, 0.6236, 0.1288], ["Ge", 0.3736, 0.8764, 0.1288], ["Ge", 0.6264, 0.1236, 0.1288], ["Ge", 0.8736, 0.3764, 0.1288], ["Ge", 0.6264, 0.6236, 0.1288], ["Ge", 0.8736, 0.8764, 0.1288], ["Ge", 0.9944, 0.0001, 0.086], ["Ge", 0.2527, 0.2487, 0.084], ["Ge", 0.9991, 0.4983, 0.0861], ["Ge", 0.2512, 0.7529, 0.0851], ["Ge", 0.4959, 0.0003, 0.0832], ["Ge", 0.7492, 0.2538, 0.0842], ["Ge", 0.5014, 0.4998, 0.0846], ["Ge", 0.7481, 0.7551, 0.0851], ["Ge", 0.3621, 0.1146, 0.036], ["Ge", 0.3736, 0.6238, 0.0413], ["Ge", 0.8648, 0.117, 0.0405], ["Ge", 0.8663, 0.6192, 0.044], ["Si", 0.1341, 0.3851, 0.0443], ["Si", 0.1223, 0.8799, 0.0453], ["Si", 0.6344, 0.3884, 0.041], ["Si", 0.6275, 0.8815, 0.041], ["Si", 0.1912, 0.0207, 0.9977], ["Si", 0.2323, 0.5231, 0.9992], ["Si", 0.7157, 0.0239, 0.9962], ["Si", 0.7252, 0.5382, 0.9959], ["Ge", 0.0129, 0.2446, 0.01], ["Ge", 0.0203, 0.726, 0.0085], ["Ge", 0.5196, 0.2403, 0.0064], ["Ge", 0.5135, 0.742, 0.0011], ["O", 0.0524, 0.7812, 0.7949], ["O", 0.5719, 0.6601, 0.6386], ["O", 0.7473, 0.7549, 0.6735], ["O", 0.4381, 0.8083, 0.9585], ["O", 0.2355, 0.2732, 0.482], ["O", 0.4008, 0.6094, 0.7391], ["O", 0.2623, 0.6054, 0.873], ["O", 0.2933, 0.4721, 0.9574], ["O", 0.0137, 0.0552, 0.7228], ["O", 0.7809, 0.2823, 0.6017], ["O", 0.9476, 0.3141, 0.9665], ["Si", 0.201, 0.4603, 0.654], ["Ti", 0.5673, 0.1109, 0.516], ["O", 0.0879, 0.5092, 0.6808], ["O", 0.8589, 0.1804, 0.6712], ["Ti", 0.2676, 0.2715, 0.6183], ["O", 0.8662, 0.9559, 0.6699], ["Si", 0.7339, 0.3813, 0.7985], ["O", 0.9459, 0.9882, 0.8157], ["O", 0.8027, 0.4872, 0.5266], ["O", 0.0684, 0.3652, 0.8995], ["O", 0.6178, 0.4453, 0.8175], ["O", 0.2871, 0.8262, 0.4636], ["Ti", 0.1641, 0.2482, 0.8793], ["O", 0.9767, 0.7488, 0.681], ["Si", 0.8024, 0.209, 0.8648], ["O", 0.0403, 0.3703, 0.7747], ["Si", 0.7429, 0.2137, 0.6438], ["Ti", 0.4482, 0.8127, 0.4851], ["O", 0.7043, 0.8686, 0.8787], ["O", 0.5366, 0.0376, 0.5645], ["O", 0.0262, 0.5225, 0.561], ["Si", 0.3579, 0.6902, 0.8485], ["Si", 0.8715, 0.3899, 0.4976], ["O", 0.4413, 0.7657, 0.8798], ["O", 0.7163, 0.7763, 0.48], ["O", 0.2229, 0.514, 0.6082], ["O", 0.0922, 0.8082, 0.9021], ["O", 0.3041, 0.2636, 0.9048], ["O", 0.2826, 0.1145, 0.6265], ["Ti", 0.3778, 0.4552, 0.7187], ["Si", 0.6082, 0.9916, 0.605], ["O", 0.7327, 0.373, 0.7488], ["O", 0.7916, 0.607, 0.6099], ["O", 0.9652, 0.5854, 0.7522], ["O", 0.0527, 0.5521, 0.8263], ["O", 0.1926, 0.9485, 0.7684], ["O", 0.508, 0.7617, 0.439], ["O", 0.5326, 0.9751, 0.9121], ["O", 0.9268, 0.8411, 0.4542], ["O", 0.1046, 0.8756, 0.5413], ["Si", 0.6666, 0.4062, 0.706], ["O", 0.3157, 0.3645, 0.6672], ["O", 0.4541, 0.6057, 0.8261], ["O", 0.1327, 0.6237, 0.9898], ["Si", 0.1567, 0.0444, 0.7338], ["Si", 0.8203, 0.215, 0.5596], ["O", 0.3396, 0.8583, 0.5355], ["O", 0.5094, 0.9747, 0.4802], ["Ti", 0.8763, 0.5877, 0.5608], ["Si", 0.3584, 0.7222, 0.5522], ["O", 0.6695, 0.3017, 0.6726], ["O", 0.179, 0.9052, 0.6185], ["Si", 0.187, 0.0236, 0.6459], ["O", 0.9107, 0.2865, 0.5301], ["Si", 0.8484, 0.815, 0.495], ["Ti", 0.1341, 0.5072, 0.8696], ["O", 0.8512, 0.85, 0.7396], ["O", 0.9359, 0.1595, 0.8615], ["O", 0.7785, 0.3368, 0.4647], ["Si", 0.9746, 0.4924, 0.7895], ["Si", 0.7101, 0.6332, 0.6501], ["O", 0.5275, 0.8989, 0.6303], ["O", 0.8958, 0.7144, 0.5269], ["O", 0.3102, 0.9354, 0.8997], ["O", 0.8828, 0.0945, 0.5762], ["O", 0.1439, 0.942, 0.8453], ["Si", 0.5602, 0.5365, 0.8503], ["Si", 0.9884, 0.716, 0.9165], ["Ti", 0.2089, 0.9427, 0.5068], ["Si", 0.3245, 0.6818, 0.7056], ["O", 0.3975, 0.7772, 0.679], ["O", 0.4974, 0.4643, 0.8882], ["Si", 0.0402, 0.0622, 0.8456], ["O", 0.7496, 0.2522, 0.8206], ["O", 0.7447, 0.9731, 0.9504], ["Ti", 0.9051, 0.8483, 0.7912], ["Si", 0.7524, 0.7412, 0.8629], ["O", 0.7164, 0.5256, 0.6838], ["Si", 0.1461, 0.5894, 0.5762], ["O", 0.2892, 0.292, 0.563], ["O", 0.2851, 0.7743, 0.8166], ["O", 0.3004, 0.564, 0.6768], ["O", 0.6242, 0.132, 0.9885], ["Si", 0.306, 0.2185, 0.521], ["O", 0.1948, 0.7205, 0.7223], ["Si", 0.9486, 0.0711, 0.6782], ["O", 0.1099, 0.0052, 0.4672], ["Ti", 0.9118, 0.4129, 0.9269], ["O", 0.9453, 0.8797, 0.596], ["Ti", 0.1801, 0.2972, 0.7846], ["O", 0.1012, 0.0696, 0.8962], ["O", 0.2622, 0.0819, 0.5267], ["O", 0.7033, 0.1823, 0.5326], ["O", 0.7146, 0.1076, 0.8841], ["Si", 0.4744, 0.7665, 0.6369], ["O", 0.4097, 0.3974, 0.4466], ["O", 0.0906, 0.7044, 0.5995], ["O", 0.7917, 0.76, 0.8158], ["O", 0.0554, 0.0825, 0.6454], ["O", 0.206, 0.3703, 0.8409], ["O", 0.2429, 0.6381, 0.5433], ["O", 0.4495, 0.2145, 0.5108], ["O", 0.6297, 0.1387, 0.451], ["O", 0.8004, 0.5022, 0.9555], ["Ti", 0.3984, 0.3865, 0.9242], ["Si", 0.1716, 0.8568, 0.8056], ["Ti", 0.0562, 0.641, 0.7104], ["O", 0.1339, 0.1661, 0.827], ["O", 0.5281, 0.4121, 0.7184], ["O", 0.655, 0.1027, 0.6325], ["O", 0.1977, 0.1751, 0.7481], ["O", 0.1757, 0.9425, 0.9571], ["O", 0.6607, 0.6305, 0.8668], ["O", 0.2239, 0.9986, 0.6928], ["O", 0.8479, 0.4636, 0.8099], ["O", 0.9846, 0.4471, 0.4744], ["Si", 0.6756, 0.984, 0.906], ["O", 0.127, 0.6338, 0.447], ["Si", 0.85, 0.956, 0.5706], ["O", 0.6264, 0.5654, 0.4437], ["O", 0.7228, 0.918, 0.5891], ["Si", 0.8586, 0.8271, 0.6909], ["O", 0.8139, 0.3283, 0.8936], ["O", 0.4669, 0.6876, 0.5213], ["Si", 0.4319, 0.8709, 0.9136], ["O", 0.9478, 0.757, 0.9617], ["O", 0.6216, 0.6328, 0.9831], ["O", 0.8421, 0.9367, 0.5215], ["O", 0.2906, 0.3904, 0.7598], ["Si", 0.0819, 0.8434, 0.589], ["O", 0.3871, 0.7265, 0.6002], ["O", 0.0257, 0.5733, 0.9123], ["O", 0.1314, 0.3307, 0.6334], ["O", 0.491, 0.3119, 0.9584], ["O", 0.8725, 0.7188, 0.888], ["Si", 0.1668, 0.9358, 0.9057], ["O", 0.1205, 0.1438, 0.9891]]}, "definitions": "The barrier for holes is the channel's valence edge less the insulator's, and that for electrons is the insulator's conduction edge less the channel's. By our own rule, the glass's valence edge passes over one filled level for every 20 anions, which in oxides usually puts it 0.2 to 0.7 eV under the highest, and with nitrogen can put it further. Its conduction edge passes over up to as many empty levels that are spread over fewer than ten atoms.", "run_times": ["r²SCAN and HSE06 on the channel's crystal in our DFT code (8 atoms): 227 s on 16 vCPUs (AMD EPYC).", "melt, quench and vibrations of the glass with PET-MAD, 6 runs (111 atoms): 951 to 2,157 s each on 4 vCPUs (AMD EPYC, Intel Xeon).", "r²SCAN relaxation of the glass in our DFT code, 6 runs (111 atoms): 108 to 285 s each on 16 vCPUs (AMD EPYC).", "levels of the glass in our DFT code, once with HSE06 and twice with dielectric-dependent PBE0, 6 runs (111 atoms): 272 to 908 s each on 16 vCPUs (AMD EPYC, Intel Xeon).", "melt and quench of the insulator on the channel with PET-MAD, 10 runs (236 atoms): 783 to 1,520 s each on 16 vCPUs (AMD EPYC, Intel Xeon).", "r²SCAN relaxation of the stack in our DFT code, 10 runs (236 atoms): 188 to 574 s each on 16 vCPUs (AMD EPYC, Intel Xeon)."]}